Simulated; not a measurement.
{"formula": "Cd2GeTe4", "space_group": "I-4", "property": "band gap", "method": {"name": "HSE06, without phonons or spin–orbit coupling, but for the values that name the coupling", "program": "dft", "known_error": "In our tests on 150 semiconductors to which it gave 1 to 4 eV, HSE06 missed the measured gap by 0.3 eV on average, and was up to about 1 eV too narrow in ionic ones."}, "notes": ["The change that spin–orbit coupling makes to the gap is from HSE06 made self-consistent with it.", "In our tests on 16 gaps under 4 eV, HSE06 with the coupling was 0.2 eV narrower than measured on average, and it can be 1 eV narrower in an ionic crystal."], "values": {"band_gap_eV": 1.29, "gap_type": "direct", "valence_top_at": "Γ", "conduction_bottom_at": "Γ", "least_direct_gap_eV": 1.29, "band_gap_with_spin_orbit_eV": 1.0, "least_direct_gap_with_spin_orbit_eV": 1.0}, "structure": {"cell": {"a": 6.153, "c": 12.134}, "sites": [["Cd", "2a", 0, 0, 0], ["Cd", "2c", 0, 0.5, 0.25], ["Ge", "2b", 0, 0, 0.5], ["Te", "8g", 0.2009, 0.2626, 0.6341]], "relaxed_in": "r²SCAN+rVV10", "starting_structure": "a calculated one, made by putting other elements into a structure from the Materials Project or the Crystallography Open Database and relaxing it with the learned potential PET-OMat"}, "ground_state": {"method": "r²SCAN+rVV10", "program": "dft", "energy_above_hull_meV_per_atom": 5, "band_gap_eV": 0.9, "band_gap_with_spin_orbit_eV": 0.65, "magnetic_order": "none"}, "run_times": {"this_property": ["HSE06 single point with band energies (7 atoms, 75 k-points, bands at 3 k-points): 25 s on 16 vCPUs (AMD EPYC).", "HSE06 single point (7 atoms, 16 k-points): 7 s on 16 vCPUs (AMD EPYC).", "HSE06+SOC single point (7 atoms, 16 k-points): 37 s on 16 vCPUs (AMD EPYC).", "Together these used 18 vCPU-minutes."]}}